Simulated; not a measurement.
{"formula": "CoAs3", "space_group": "Im-3", "property": "point defect", "of": {"defect": "As vacancy"}, "method": {"name": "r²SCAN supercell at one k-point, searched from several starting structures in PBEsol, corrected for its size, and set against HSE06's band edges", "program": "VASP 6.6.1, with our DFT code for the band edges and the permittivity, and pydefect 0.10.1 for the correction"}, "notes": ["Charges from +3 to −3 were calculated, in a supercell of 64 atoms whose images lie 11.6 Å apart. There, at one mean-value k-point, away from Γ, VASP relaxed 24 defect structures with PBEsol, and then, with r²SCAN, the best at each charge that the defect held. A relaxation stops, often at its first step in the second functional, once it is predicted to gain under 4 meV more in the first or 8 meV in the second, and that gain is counted. One that runs out of steps may have up to 50 meV left. The size correction (after Kumagai and Oba) uses a static permittivity of 24, from our DFT code's perturbation theory with r²SCAN. That functional gives this crystal a direct gap of only 0.18 eV, so the permittivity is a rough one, from a coarse k-mesh that avoids the points of high symmetry."], "caution": "Some of these results are doubtful; see the notes after them.", "structure": {"cell": {"a": 8.2}, "sites": [["Co", "8c", 0.25, 0.25, 0.25], ["As", "24g", 0, 0.1507, 0.3417]], "relaxed_in": "r²SCAN", "starting_structure": "a measured one from the Crystallography Open Database"}, "values": {"host_band_gap_eV": 0.61, "stable_charges": [0, -1, -2], "further_charges_may_be_stable": true, "transition_levels": [{"charges": "0/-1", "above_valence_band_eV": null, "below_conduction_band_eV": null}, {"charges": "-1/-2", "above_valence_band_eV": null, "below_conduction_band_eV": null}], "formation_energy_with_fermi_level_at_valence_band_top_eV": {"0": null, "-1": 2.65, "-2": null}, "formation_energy_with_fermi_level_in_mid_gap_eV": null, "growth_for_these_energies": {"favours_the_defect": "most", "chemical_potentials_from_elements_at_0_K_eV": {"As": -0.31}, "in_equilibrium_with": ["solid CoAs₂ from the Materials Project"]}, "opposite_growth": {"chemical_potentials_from_elements_at_0_K_eV": {"As": 0.0}, "in_equilibrium_with": ["elemental As"], "adds_to_formation_energy_eV": 0.31}, "unpaired_electrons": {"-1": 2, "-2": null}}, "ground_state": {"method": "r²SCAN", "program": "our DFT code", "energy_above_hull_meV_per_atom": 0, "magnetic_order": "none"}, "notes_on_the_results": {"notes": ["Aligned by the mean electrostatic potential, HSE06's valence-band top lies 0.06 eV below r²SCAN's, and its conduction-band bottom 0.41 eV above r²SCAN's, whose gap is 0.13 eV with the supercell's settings. Unless it is said below, a deep level stays put while those edges move, so its depth changes by that edge's shift.", "The level (0/−1) isn't given: a further hole may well be held like the one before it, but this method can't show how deeply. It isn't known whether the defect can turn positive. At a charge of −2 the electron has a wide orbital made of the band's own states, so that electron's energy is counted from the conduction-band bottom, and moves with it from r²SCAN to HSE06. It isn't clear whether one of its orbitals shifts with a band edge from r²SCAN to HSE06, which leaves its formation energy and its level (−1/−2) unsettled.", "At a charge of −1, with two unpaired electrons and 66% of the atoms' spin on two Co, its 2 nearest Co (at first 2.33 Å away) move about 0.05 Å outwards, and its 2 nearest As (at first 2.47 to 2.60 Å away) move by up to 0.4 Å outwards and 0.3 Å inwards. At a charge of −2, with one unpaired electron and 61% of the atoms' spin on two Co, its 2 nearest Co (at first 2.33 Å away) move about 0.05 Å outwards, and its 2 nearest As (at first 2.47 to 2.60 Å away) move by up to 0.3 Å outwards and 0.3 Å inwards.", "At a charge of −2 the defect can capture a hole from the valence-band top, which frees 0.31 eV. Its luminescence isn't settled, since its level (−1/−2) turns on whether one of its orbitals moves with a band edge, which is in doubt, so these numbers are only for information. The atoms then move, by 1.2 amu^½ Å in mass-weighted distance, and give 0.05 eV to phonons, so the emission peaks at 0.27 eV. They relax too little within the cell for the phonons' energy to be told from noise, but by a classical estimate the band is 0.12 eV wide at half its height at 300 K. As it came, that energy is 22 meV, for a Huang–Rhys factor of 2.2, which is only for information. The two states' parabolas cross 0.37 eV up, which is the classical barrier to capture without light. Any error in HSE06's gap passes into these energies.", "The spin isn't settled, since with three unpaired electrons the charge of −2 lies only about 0.01 eV higher than with one. This method has missed carriers that trap themselves on low-spin Co in its oxides, so it may miss one on Co here, and a level near a band edge may in truth be deeper.", "These further numbers aren't settled. By r²SCAN's own states, at +3, +2, +1, 0, −1, −2 and −3, (0/−1) lies 0.24 eV inside the valence band.", "These numbers aren't settled, and are only for information. With the Fermi level at the valence-band top, the formation energy came out at 2.64 eV or less at a charge of 0 and 2.96 eV at −2. A bound isn't a run's energy, but that of the next charge with a weakly bound carrier added. Counted from the valence-band top, the runs put the level (−1/−2) at 0.31 eV. In mid-gap the formation energy came out at 2.34 eV.", "With the Fermi level at the valence-band top, the formation energy is 5.14 eV at a charge of +3, 4.13 eV at +2, 3.21 eV at +1 and 3.59 eV at −3. By these runs those charges are never stable, and in a larger cell the defect may not keep them.", "Each charge's spin was chosen at a k-point that splits degenerate levels, and in PBEsol unless another came close there, so a higher one may be the true one. HSE06 may make the gap of a non-magnetic compound of Co far too wide, as it does pyrite's by over 1 eV, so levels may lie nearer one edge or both than is given. The edges' error also passes into the formation energies of charged states, and of those with a shallow or localised carrier.", "The remaining notes are on the crystal's structure and ground state.", "In r²SCAN, a gap as narrow as this crystal's is often half the real one, or less."], "on_the_method": {"known_error": "This sort of defect wasn't checked systematically, but donors' levels deeper than 0.1 eV were 0.4 eV from measured ones on average, and anion vacancies' 0.6 eV; formation energies were 0.5 eV off for Schottky and Frenkel pairs, nearly all in halides, and a like calculation of neutral oxygen vacancies was 0.8 eV off."}}, "run_times": {"this_property": ["Our DFT code, r²SCAN single point (16 atoms, 32 k-points): 14 s on 4 vCPUs (Intel Xeon Platinum 8175M).", "Our DFT code, HSE06 single point with band energies, 2 runs (16 atoms, 4×4×4 k-mesh): 55 s (bands at 2 k-points) and 2.3 min (bands at 1 k-point) on 16 vCPUs.", "Our DFT code, r²SCAN single point with band energies (16 atoms, 4×4×4 k-mesh, bands at 4 k-points): 8 s on 4 vCPUs (Intel Xeon 6975P-C).", "Our DFT code, r²SCAN DFPT permittivity and Born charges with their ground state (16 atoms, 3×3×3 k-mesh): 26 min on 4 vCPUs (Intel Xeon 6975P-C).", "Our DFT code, r²SCAN DFPT Γ-point phonons with their ground state (16 atoms, 3×3×3 k-mesh): 93 min on 4 vCPUs (Intel Xeon Platinum 8124M).", "pydefect, finite-size charge corrections, 31 runs: 2 to 3 s each on 4 vCPUs, summing to 66 s.", "Its runs, timed or not, include those on the perfect crystal, and any on an element, but not those behind its hull of competing phases."]}}